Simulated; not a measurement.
{"material": "amorphous Ga₀.₉Si₀.₁O₁.₅₅ on 4H-SiC", "family": "amorphous insulators on GaN and silicon carbide", "design": {"channel": "4H-SiC", "host": "Ga", "guest": "Si", "share": 0.1, "nitrogen": 0}, "what": "band alignment of amorphous Ga₀.₉Si₀.₁O₁.₅₅ on 4H-SiC(0001)", "method": "The line-up is the mean of 10 stacks in r²SCAN, and the insulator's edges are the median of 6 vibrating cells in dielectric-dependent PBE0. All were quenched with the learned potential PET-MAD. The channel's edges are HSE06's, with spin–orbit coupling. The code is our DFT code, but for the channel's lattice and spin–orbit shift and the permittivity, which are VASP's. The interfaces are abrupt, with no interlayer. A stack has a gap if r²SCAN gives it over 0.3 eV at its one k-point. The others are averaged in, and the barriers are unsound if they are the majority. The optical permittivity is from r²SCAN in VASP.", "check_against_measurements": {"summary": "Barriers for holes were compared with 18 photoemission values from three groups, mostly of simple oxides on GaN. A change of insulator within one group's values was 0.63 eV off, against 1.03 eV for predicting no change, but among the metal oxides alone it was hardly better than predicting no change. Barriers for electrons failed the same check (1.6 eV off, no better than no change), and oxynitrides, the interface's own dipole and the other properties are unchecked.", "properties": {"barrier for holes": {"bar": "missed, with an error in a change of 0.63 eV, where 0.5 was allowed and predicting no change gives 1.03", "least_change_taken_as_resolved": "0.65 eV"}}, "failed": {"barrier for electrons": "an error in a change of 1.63 eV, against a bar of 0.50 and 1.60 for predicting no change"}}, "known_limit": "Against 12 measured cases on GaN and SiC, ten of this method's conduction edges were within about 0.8 eV, as often high as low. MgO's was about 3 eV too low, and that of an oxide of Al and Ti 1.5 eV too high. So a change in the barrier for electrons between insulators was no better than predicting none.", "caveats": ["By our own rule, a cell is partly crystallised if its cations' strongest Bragg peak is over half a perfect crystal's. Glassy ones have 0.15 to 0.4 of it, and some lie between.", "The hybrid's gaps of these glasses can miss those of real films by about 2 eV either way. Silica's is 9.9 eV against a measured 8.9 (Afanas'ev and Stesmans, 2000), and MgO's barriers on GaN are 2.3 eV for holes and 0.1 for electrons, against a measured 1.2 and 2.8 (Supardan and colleagues, 2019)."], "percent_of_stacks_with_a_gap": 100.0, "channel_gap_ev": 3.137, "values": {"electron_barrier_ev": -0.673, "hole_barrier_ev": 2.7, "insulator_gap_ev": 5.165, "density_g_cm3": 4.501, "optical_permittivity": 3.117}, "standard_errors_of_sampling": {"electron_barrier_ev": 0.121, "hole_barrier_ev": 0.13, "insulator_gap_ev": 0.106, "density_g_cm3": 0.07, "optical_permittivity": 0.043}, "partly_crystallised_but_counted_with_the_rest": {"stacks": "0 of 10", "cells_of_the_glass": "0 of 6"}, "definitions": "The barrier for holes is the channel's valence edge less the insulator's, and that for electrons is the insulator's conduction edge less the channel's. By our own rule, the glass's valence edge passes over one filled level for every 20 anions, which in oxides usually puts it 0.2 to 0.7 eV under the highest, and with nitrogen can put it further. Its conduction edge passes over up to as many empty levels that are spread over fewer than ten atoms.", "run_times": ["r²SCAN and HSE06 on the channel's crystal in our DFT code (8 atoms): 8 s on 16 vCPUs (Intel Xeon).", "melt, quench and vibrations of the glass with PET-MAD, 6 runs (125 atoms): 2,671 to 3,158 s each on 4 vCPUs (AMD EPYC).", "r²SCAN relaxation of the glass in our DFT code, 6 runs (125 atoms): 157 to 601 s each on 16 vCPUs (AMD EPYC, Intel Xeon).", "levels of the glass in our DFT code, once with HSE06 and twice with dielectric-dependent PBE0, 6 runs (125 atoms): 372 to 672 s each on 16 vCPUs (AMD EPYC).", "melt and quench of the insulator on the channel with PET-MAD, 10 runs (292 atoms): 791 to 5,777 s each on 16 vCPUs (AMD EPYC, Intel Xeon).", "r²SCAN relaxation of the stack in our DFT code, 10 runs (388 atoms): 163 to 509 s each on 16 vCPUs (AMD EPYC, Intel Xeon)."]}